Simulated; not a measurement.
{"formula": "Ir2CuB", "space_group": "Cmcm", "property": "orbital make-up of the electronic states", "method": {"name": "r²SCAN, with Löwdin's projections of the states", "program": "our DFT code", "known_error": "In our tests on 61 crystals, our DFT code and VASP agreed within 0.05 eV on a centre and 1 point on a share nine times in ten, but another choice of orbitals often changes a share by 10 to 60% of itself, and typically moves a centre by 0.1 eV, or by 0.3 for an early metal's d and 0.7 for a metal's p."}, "notes": ["Our DFT code projects the states on free atoms' orbitals, made orthogonal by Löwdin's method, and our own script averages over energy, so counts and shares are approximate.", "A shell's centre is the mean energy of the middle 80% of its filled states, over all its element's atoms, and its marks are the means around their 10% and 90% points. Its count includes its share of the bonds, so a formally empty shell has one too.", "Energies are from the Fermi level, and states are counted down to −12 eV, or −17 for B 2p. A shell may have gaps between its marks, so its centre is a mean and needn't be a level. Weight in a distant band can pull a mark far out, and the centre too.", "Densities of states are of both spins, and are converged to about 5%, except beside narrow peaks and in dips. Those at the Fermi level are averaged over about 0.1 eV, so beside a steep edge they take in its tail.", "The rest of the states lies in shells that aren't named, such as most elements' outer s, or in no orbital, as between the atoms. Most metals' empty p shells aren't projected on, so their neighbours' counts and shares take in part of that weight.", "These states are calculated without spin–orbit coupling, which would split Ir 5d."], "values": {"filled_shells": {"Ir 5d": {"electrons_per_atom": 7.9, "centre_eV": -3.62, "lower_mark_eV": -6.9, "upper_mark_eV": -0.8}, "Cu 3d": {"electrons_per_atom": 9.7, "centre_eV": -2.81, "lower_mark_eV": -4.5, "upper_mark_eV": -1.3}, "B 2p": {"electrons_per_atom": 2.5, "centre_eV": -5.55, "lower_mark_eV": -8.1, "upper_mark_eV": -2.0}}, "states_at_the_fermi_level_per_eV_per_atom": 0.61, "mean_states_per_eV_per_atom_in_ranges_from_the_fermi_level": {"−1.5 to 0 eV": 0.87, "−0.3 to 0 eV": 0.54, "0 to 0.3 eV": 0.53, "0 to 1.5 eV": 0.37}, "shares_at_the_fermi_level_percent": {"Ir 5d": 78, "Cu 3d": 13, "B 2p": 3, "the rest": 7}, "states_at_the_fermi_level_per_eV_per_atom_of_its_element": {"Ir 5d": 0.95, "Cu 3d": 0.31, "B 2p": 0.064}}, "structure": {"cell": {"a": 2.857, "b": 11.623, "c": 5.69}, "sites": [["Ir", "8f", 0, 0.1473, 0.0052], ["Cu", "4c", 0, 0.5007, 0.25], ["B", "4c", 0, 0.2898, 0.25]], "relaxed_in": "r²SCAN", "starting_structure": "a calculated one from the Alexandria database"}, "ground_state": {"method": "r²SCAN", "program": "our DFT code", "energy_above_hull_meV_per_atom": 24, "magnetic_order": "none"}, "notes_on_the_results": {"notes": ["Within 1.5 eV of the Fermi level the density of states, per eV and atom and averaged over about 0.1 eV, is highest (1.28) at −1.20 eV. Within 1.5 eV of the Fermi level it is lowest (0.30) at +1.35 eV."]}, "run_times": {"this_property": ["Our DFT code, r²SCAN single point with density of states (8 atoms, 1,014 k-points, 6,912-point k-mesh for the density of states): 35 s on 16 vCPUs (AMD EPYC)."]}}